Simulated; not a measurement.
{"formula": "K2HgPu3O12", "space_group": "P-1", "property": "magnetic ground state among collinear orders", "method": {"name": "r²SCAN+U (U = 1 eV on Pu)", "program": "dft", "known_error": "Our tests don't give its error for the magnetic order of a compound of Np or Pu, and it can choose the wrong order, or give one to a crystal that really has none."}, "notes": ["The moments are spins alone, and a site's is that within a sphere whose radius is about 0.4 of its atom's shortest bond.", "A label such as Pu2 counts that element's sites, in the structure's order.", "The values with spin–orbit coupling rest on a further run, with no atom moved and the spins started along c. All the others leave it out. A small change in an actinide's spin doesn't show that the coupling matters little.", "The moments on plutonium are the spins alone, without the orbital moment, which opposes the spin and is usually as large or larger. The real moments on plutonium, and their order, may be quite different, or they may vanish.", "With spin–orbit coupling a gap in r²SCAN+U is usually too narrow, so it needn't be nearer the real one than the gap without.", "With a U, an order of the f orbitals can distort a crystal far more than it really does."], "caution": "Some of these results are doubtful; see the notes after them.", "values": {"magnetic_order": "ferrimagnetic", "kind_of_order_is_decided_in_this_method": false, "net_moment_μB_per_formula_unit": 2.0, "magnetisation_T": 0.074, "site_moments_μB": {"Pu2": 1.09, "Pu3": -1.24, "Pu1": 1.65, "O6": 0.05, "O4": 0.06, "O2": -0.11, "O3": -0.1, "O1": -0.06, "O5": 0.08}, "with_spin_orbit": {"sizes_of_spin_moments_μB": {"Pu": {"from": 1.04, "to": 1.5}}, "net_spin_moment_μB_per_formula_unit": 1.87}, "without_it_on_the_same_k_points": {"sizes_of_spin_moments_μB": {"Pu": {"from": 1.09, "to": 1.65}}, "net_spin_moment_μB_per_formula_unit": 2.0}, "list_of_orders": [{"order": "spins opposed in none of the Pu1–Pu2 pairs at 3.93 Å, all of the Pu1–Pu3 pairs at 3.99 Å, all of the Pu2–Pu3 pairs at 3.99 Å, none at 6.04 Å and all of the Pu1–Pu2 pairs at 6.47 Å", "energy_meV_per_magnetic_atom": -3.4}, {"order": "the ground state's order (spins opposed in none of the Pu1–Pu2 pairs at 3.93 Å, all of the Pu1–Pu3 pairs at 3.99 Å, all of the Pu2–Pu3 pairs at 3.99 Å, all at 6.04 Å and none of the Pu1–Pu2 pairs at 6.47 Å)", "energy_meV_per_magnetic_atom": -3.3}, {"order": "spins opposed in none of the Pu1–Pu2 pairs at 3.93 Å, half of the Pu1–Pu3 pairs at 3.99 Å, half of the Pu2–Pu3 pairs at 3.99 Å, half at 6.04 Å and all of the Pu1–Pu2 pairs at 6.47 Å", "energy_meV_per_magnetic_atom": -2.0}, {"order": "parallel spins", "energy_meV_per_magnetic_atom": 0}]}, "structure": {"cell": {"a": 7.058, "b": 7.427, "c": 7.703, "alpha": 62.52, "beta": 65.24, "gamma": 66.88}, "sites": [["K", "2i", 0.4381, 0.3675, 0.2916], ["Hg", "1a", 0, 0, 0], ["Pu", "1b", 0, 0, 0.5], ["Pu", "1c", 0, 0.5, 0], ["Pu", "1d", 0.5, 0, 0], ["O", "2i", 0.0433, 0.5802, 0.1649], ["O", "2i", 0.1218, 0.732, 0.7564], ["O", "2i", 0.1258, 0.1594, 0.506], ["O", "2i", 0.3034, 0.8933, 0.2694], ["O", "2i", 0.3186, 0.973, 0.8674], ["O", "2i", 0.3359, 0.2969, 0.9746]], "relaxed_in": "r²SCAN+U (U = 1 eV on Pu)", "starting_structure": "a calculated one from the Alexandria database"}, "ground_state": {"method": "r²SCAN+U", "program": "dft", "energy_above_hull_meV_per_atom": 100}, "notes_on_the_results": {"notes": ["By their coarse meshes of k-points, the list's energies can be several meV off.", "The crystal's relaxation began in space group R-3m with 18 atoms in the primitive cell, and didn't keep that symmetry.", "The magnetic order is undecided, since the lowest states are too close to rank with confidence. One of them has opposed spins and no net moment, and the values are for another. Spins are parallel out to 3.93 Å, and opposed in all of the Pu1–Pu3 pairs at 3.99 Å and in all of the Pu2–Pu3 pairs at 3.99 Å. The pairs that O bridges at over 140° are Pu–O–Pu at 3.99 Å (140 to 142°), all opposed.", "This is the lowest state found from 26 collinear starts. The list's distances and energies, per Pu, are from rougher runs with fewer k-points, on the structure relaxed from parallel spins. With the full k-points, and relaxed only where that promised a gain, this state lies 3.5 meV per Pu below parallel spins. Relaxing this order promised next to no gain, so its structure is the one to which the parallel start relaxed. The order that is lowest in the list ends 0.2 meV per Pu above this one. The list leaves out further states, from −1.3 up.", "The electrons with a U may settle in several states, and this is the lowest that a search found in this cell. The orbitals with a U have less symmetry than the starting structure, and the atoms were free to follow."]}}